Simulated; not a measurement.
{"property": "energy of a planar fault in a random alloy", "host": "Al", "host_structure": "fcc", "alloy": "Al(1−x)Mg(x) at x = 0.083", "fault": "intrinsic stacking fault on (1 1 1)", "series": ["The intrinsic stacking fault on (1 1 1) in fcc Al(1−x)Mg(x)", "The intrinsic stacking fault on (1 1 1) in fcc Al with a guest on a twelfth of the sites of Al"], "definition": "The energy is the excess over the same cell before it slips, for each unit of area. It's the mean over six planes, each slipped in turn, with no atoms changing places, and so with no segregation. The alloy is taken as random, in the host's structure, and needn't be stable so.", "method": "r²SCAN, with plane waves and PAW, in a leaning periodic cell of 72 atoms with no vacuum, and one fault in its 14 Å. The cell is a special quasirandom one of our own making, with as many guests in each plane, annealed so that their pairs, and the changes in those on slipping, are near a random alloy's. Its volume and atoms were relaxed. After each slip the atoms and the cell's height relaxed again. The plane waves faded out smoothly about a cutoff of 300 eV, with Gaussian smearing of 0.2 eV, and energies are taken to zero width. It was relaxed on 4×4×3 k-points, and its energy is on 9×9×6. The DFT code's search for lower electronic states ran on each final structure, on the coarser mesh, and included magnetic ones. PBEsol and RPBE repeated every slip as single points on r²SCAN's structures, at 300 and 300 eV. The structures were scaled by 1.005 for PBEsol and 1.018 for RPBE, which brings the pure host to that functional's own volume. There is no spin–orbit coupling, and no vibration or temperature. r²SCAN took 3 such cells, from different seeds, and the energy is their mean. The other methods took the first alone, and add r²SCAN's change from that to the mean. The details below are the first's.", "known_errors": "The changes from the pure host missed their check against six measured alloys, of Cu, Ag, Ni and Ge. All fell, as measured, but five fell too far, and the median error was 91% (19 mJ/m²). In Cu that can take the energy below zero, where the measured ones stay positive. The one semiconductor was GeSi, whose measured change is within its own error. Real alloys needn't be random. Denser k-meshes moved three metallic alloys' energies by about 2 mJ/m² or less, which is up to a third of a small one. Six pure metals in this short cell were within 3 mJ/m² of their own records, which is 16% for Ag. Dilute cells from different seeds can be alike, and then understate the error. ", "fault_energy_mJ_per_m2": {"r2SCAN": 157, "PBEsol": 126, "RPBE": 117}, "by_cell_r2SCAN_mJ_per_m2": [157, 157, 158], "by_slip_mJ_per_m2": {"r2SCAN": [157, 149, 153, 165, 156, 160], "PBEsol": [126, 120, 122, 131, 125, 128], "RPBE": [116, 110, 113, 122, 116, 119]}, "standard_deviation_of_single_slips_r2SCAN_mJ_per_m2": 5.5, "at_the_fault_r2SCAN": {"on_the_coarser_mesh_mJ_per_m2": 122, "bonds_across_a_plane": {"Al–Al": {"count": 30.3, "mean_ang": 2.867}, "Al–Mg": {"count": 5.3, "mean_ang": 2.893}, "Mg–Mg": {"count": 0.3, "mean_ang": 2.9}}}, "before_the_slip_r2SCAN": {"a_ang": 4.033, "a_over_the_host's": 1.0094, "bonds_in_the_cell": {"Al–Al": {"count": 362.0, "mean_ang": 2.846}, "Al–Mg": {"count": 68.0, "mean_ang": 2.883}, "Mg–Mg": {"count": 2.0, "mean_ang": 2.881}}, "mean_bader_charges_e": {"Al": -0.14, "Mg": 1.54}, "cell_ang": [[8.555, -4.939, 0.0], [0.0, 9.878, 0.0], [0.0, 0.0, 13.97]], "atoms_ang": ["Al 1.421 0.821 1.169", "Al 2.842 3.298 1.166", "Al 4.246 0.861 1.186", "Al 5.709 3.299 1.163", "Al 7.160 0.861 1.178", "Al 0.007 8.234 1.164", "Al 1.426 5.763 1.163", "Al 2.821 -1.652 1.171", "Al 4.245 5.727 1.140", "Mg 5.699 -1.644 1.160", "Al 7.159 -4.156 1.140", "Al 0.024 3.294 1.168", "Al 2.830 1.645 3.480", "Al 4.262 4.099 3.471", "Al 5.722 1.642 3.467", "Al 7.144 4.091 3.491", "Al 0.013 6.590 3.488", "Al 1.418 -0.828 3.492", "Al 2.821 6.594 3.487", "Al 4.239 -0.788 3.517", "Mg 5.704 -3.302 3.515", "Al 7.168 -0.794 3.510", "Al 0.024 1.647 3.488", "Al 1.432 4.119 3.493", "Al 0.001 0.007 5.811", "Al 1.407 2.468 5.815", "Al 2.822 -0.028 5.821", "Mg 4.292 2.459 5.826", "Al 5.707 -0.045 5.795", "Al 7.169 2.489 5.794", "Al 0.026 4.935 5.800", "Al 1.424 7.407 5.824", "Al 2.846 4.963 5.811", "Al 4.252 -2.468 5.849", "Al 5.722 4.952 5.852", "Al 7.154 -2.462 5.852", "Al 1.413 0.816 8.129", "Al 2.837 3.321 8.153", "Al 4.255 0.788 8.145", "Al 5.704 3.332 8.178", "Mg 7.129 0.828 8.131", "Al 0.018 8.257 8.150", "Al 1.451 5.770 8.148", "Al 2.840 -1.654 8.153", "Al 4.273 5.763 8.151", "Al 5.694 -1.681 8.149", "Al 7.135 -4.117 8.157", "Al 0.022 3.269 8.153", "Mg 2.854 1.640 10.498", "Al 4.288 4.151 10.484", "Al 5.727 1.684 10.476", "Al 7.135 4.121 10.479", "Al 0.013 6.589 10.500", "Al 1.409 -0.850 10.479", "Al 2.844 6.582 10.472", "Al 4.273 -0.867 10.445", "Al 5.703 -3.301 10.474", "Al 7.147 -0.849 10.467", "Al -0.020 1.635 10.474", "Al 1.411 4.143 10.478", "Al 0.004 -0.002 12.796", "Al 1.411 2.477 12.831", "Al 2.811 -0.030 12.839", "Al 4.276 2.520 12.835", "Mg 5.689 0.022 12.778", "Al 7.150 2.505 12.810", "Al 0.022 4.940 12.817", "Al 1.420 7.403 12.809", "Al 2.841 4.935 12.797", "Al 4.243 -2.510 12.777", "Al 5.708 4.944 12.801", "Al 7.154 -2.501 12.780"]}, "run_times": ["r²SCAN relaxation of the perfect crystal, in the DFT code (1 atoms): 9 s on 8 vCPUs (AMD EPYC).", "r²SCAN relaxation and single point of the perfect alloy, in the DFT code, 3 runs (72 atoms): 225 to 273 s each on 16 vCPUs (AMD EPYC).", "r²SCAN relaxation and single point of the alloy, slipped on one plane, in the DFT code, 18 runs (72 atoms): 178 to 304 s each on 16 vCPUs (AMD EPYC).", "PBEsol search for the perfect crystal's volume, in the DFT code (1 atoms): 4 s on 8 vCPUs (AMD EPYC).", "PBEsol single points on r²SCAN's structures, in the DFT code, 7 runs (72 atoms): 101 to 122 s each on 16 vCPUs (AMD EPYC).", "RPBE search for the perfect crystal's volume, in the DFT code (1 atoms): 5 s on 8 vCPUs (AMD EPYC).", "RPBE single points on r²SCAN's structures, in the DFT code, 7 runs (72 atoms): 104 to 137 s each on 16 vCPUs (AMD EPYC)."]}